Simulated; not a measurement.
{"formula": "FeNiGe", "space_group": "P2_1/m", "property": "plasma frequency and Fermi velocity", "method": {"name": "r²SCAN", "program": "The DFT code and BoltzTraP2 26.3.1", "known_error": "In our tests on 28 metals, its plasma frequencies missed the measured ones by 13% in the median and were mostly too high, most of all in the magnets Fe and FeSn, at 1.7 and 2.6 times the measured."}, "notes": ["BoltzTraP2 interpolated the bands from 768 irreducible k-points. The sums over the Fermi surface are at 300 K, without spin–orbit coupling. The plasma frequency is Drude's, unscreened. All electrons are taken to have one mean free path λ, which isn't calculated. Correlations that make electrons heavier are left out.", "These are the figures of the magnetic order that is given, and can change much with that order.", "The remaining notes are on the crystal's structure and ground state.", "r²SCAN puts the magnetic metals Cr, Fe and Co too low in energy beside many of their compounds, so one that has been made can seem unstable, most of all where that element is among its competing phases.", "r²SCAN can give a metal moments that are too large, or that the real one lacks, and can choose the wrong order."], "caution": "The crystal's structure or ground state is in some doubt; see the notes after the results.", "values": {"plasma_frequency_eV": 4.59, "rms_fermi_velocity_1e5_m_per_s": 4.96, "resistivity_times_mean_free_path_1e-16_ohm_m2": 13.4, "lowest_plasma_frequency_eV": 3.71, "highest_plasma_frequency_eV": 5.57, "resistivity_times_mean_free_path_along_best_axis_1e-16_ohm_m2": 9.41, "resistivity_times_mean_free_path_along_worst_axis_1e-16_ohm_m2": 19.5, "spin_polarisation_of_current_percent": 49}, "structure": {"cell": {"a": 3.818, "b": 3.177, "c": 6.152, "beta": 99.67}, "sites": [["Fe", "2e", 0.2517, 0.25, 0.0071], ["Ni", "2e", 0.6666, 0.25, 0.661], ["Ge", "2e", 0.8295, 0.25, 0.3064]], "relaxed_in": "r²SCAN", "starting_structure": "a calculated one from the Alexandria database"}, "ground_state": {"method": "r²SCAN", "program": "dft", "energy_above_hull_meV_per_atom": 65, "magnetic_order": "ferromagnetic"}, "notes_on_the_results": {"notes": ["The plasma frequency is 5.57 eV at 10° from a, 4.30 along b and 3.71 at 10° from the normal to the ab plane, with a root mean square of 4.59.", "The resistivity times λ is 9.41 × 10⁻¹⁶ Ω m² at 6° from a, 14.9 along b and 19.5 at 6° from the normal to the ab plane, with a harmonic mean of 13.4.", "The mean plasma frequency is 3.96 eV for the majority spin and 2.32 eV for the minority spin, which add in squares. In these sums the two spins have 0.15 and 0.25 states per eV and atom, with root-mean-square velocities of 7.07 and 3.15 × 10⁵ m/s. With one relaxation time, the current's spin polarisation is 49%, in favour of the majority spin.", "The remaining notes are on the crystal's structure and ground state.", "Another structure of this formula, one from the Materials Project in space group P6_3/mmc, lies 13 meV per atom below the crystal."]}, "run_times": {"this_property": ["r²SCAN single point with band energies, 4 runs (6 atoms, 1,200 k-points, spin-polarised): from 17 s (bands at 279 k-points) to 41 s (bands at 320 k-points) on 16 vCPUs (Intel Xeon), summing to 1.8 min.", "BoltzTraP2, band interpolation and Boltzmann transport, 2 runs (6 atoms, 12 bands): 19 s (279 irreducible k-points) and 23 s (768 irreducible k-points) on 4 vCPUs (Intel Xeon).", "Together these used 32 vCPU-minutes."]}}